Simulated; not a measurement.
{"formula": "Y3Ga5O12", "space_group": "Ia-3d", "property": "the electronic and static permittivities, Born charges and optical vibrations at Γ", "method": {"name": "the dielectric response, starting from the crystal as relaxed in PBEsol", "program": "our DFT code", "run_in": "PBEsol", "as_run": ["Our DFT code calculated the response to a field and the vibrations at Γ by perturbation theory in PBEsol, for the relaxed crystal."], "by_quantity": ["birefringence: PBEsol, of the electrons alone, at long wavelengths; in size", "refractive index: PBEsol, of the electrons alone, at long wavelengths"], "in_general": "Perturbation theory gives the electronic permittivity and, except in most magnets, the Born charges. Where it can't take the ground state's functional, another stands in. Harmonic vibrations give the ions' part. Against measurements, r²SCAN's electronic permittivity was typically 5% off (HSE06's 2%), at worst 31% high or 66% low, and the top frequency 3%. Across 120 crystals, r²SCAN's static permittivity was typically 4% off below 20, and 21% above. Our DFT code gives the electrons' response and force constants. A repeat uses VASP. Our own scripts take slopes where runs give only forces or Berry phases, impose symmetry and sum rules, find the modes, and apply Gonze and Lee's formulas."}, "notes": ["Our DFT code calculated the response to a field and the vibrations at Γ by perturbation theory in PBEsol, for the relaxed crystal."], "structure": {"cell": {"a": 12.26}, "sites": [["Y", "24c", 0.125, 0, 0.25], ["Ga", "16a", 0, 0, 0], ["Ga", "24d", 0.375, 0, 0.25], ["O", "96h", 0.027, 0.0562, 0.6501]], "relaxed_in": "PBEsol", "starting_structure": "a measured one from the Crystallography Open Database"}, "values": {"electronic_permittivity": 4.2, "static_permittivity": 13.3, "refractive_index": 2.048, "birefringence": 0, "lowest_optical_vibration_at_Γ_in_cm⁻¹": 102, "highest_vibration_at_Γ_without_the_longitudinal_shift_in_cm⁻¹": 727, "highest_vibration_at_Γ_with_the_longitudinal_shift_in_cm⁻¹": 727}, "notes_on_the_results": {"notes": ["Electronic permittivity ε∞, with the ions held: 4.20. Well below the gap and above the vibrations, the mean gives a refractive index of 2.048.", "Born charges in e, as means over directions: Y +3.79, Ga1 +3.33, Ga2 +2.77 (principal values +2.58, +2.58 and +3.14), O −2.19 (principal values −2.53, −2.06 and −1.99).", "Static permittivity, with the ions free and the cell held: 13.3. Of the 9.10 that the ions add to the mean, 3.58 comes from the vibration at 314 cm⁻¹ (kinetic energy 45% O, 29% Ga and 26% Y) and 1.82 from that at 364 cm⁻¹ (61% O and 38% Ga). The lowest vibration that adds 0.1 or more is at 106 cm⁻¹ (75% Ga and 18% O), and adds 0.19. The polar vibrations' mean frequency, weighted by what each adds and taken over inverse squares, is 261 cm⁻¹.", "Optical vibrations at Γ, without the longitudinal shift, run from 102 to 727 cm⁻¹, and number 237. The lowest one's kinetic energy is 63% Y, 24% Ga and 13% O, and the highest one's 89% O and 10% Ga. With the field that a long polar wave brings, the polar vibrations reach 695 cm⁻¹ at most, so the highest frequency is still the 727 of one that isn't polar."]}, "run_times": {"this_calculation": ["Our DFT code, PBEsol DFPT Γ-point phonons, permittivity and Born charges with their ground state (80 atoms, 3×3×3 k-mesh, 4×4×4 k-mesh for the field's response in a reduced basis): 35 min on 32 vCPUs (Intel Xeon)."]}}